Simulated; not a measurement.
{"material": "amorphous SiO₂/largely crystalline HfO₂ with an oxide layer of 75% B and 25% Li", "family": "dipole layers between amorphous silica and largely crystalline hafnia", "design": {"dopant": "Li", "codopant": "B", "share": 75}, "added_cations_1e14_per_cm2": {"B": 5.44, "Li": 1.81}, "method": "Learned potentials made this structure. NEP89 quenched the two films, and PET-MAD relaxed them, and then, with every mass set to 25 u, melted the middle of the stack at 5000 K, held it at 3200 K for 4.5 ps, cooled it to 1400 K in 9 ps and then to 100 K, and relaxed it. r²SCAN at 500 eV (PAW, Γ point, dipole correction) then relaxed it for up to 12 steps, towards 0.12 eV/Å. Atoms tagged 0 stayed where the potentials put them, and those tagged 2 moved as one body. The undoped stacks' and crystalline oxides' values were calculated beforehand in the DFT code, with the same PAW files. A threshold shift is the vacuum step of a blank, which is the same stack with a layer of HfO₂, less this stack's.", "check_against_measurements": "This method missed its check: for six elements, differences between mean shifts were 0.32 V off, where 0.25 was allowed and predicting no change gives 0.44. That supports a large change's direction, and not its size. The other quantities are unchecked. No measured shift was compared for B. No measured shift was compared for Li.", "limits": "There is no silicon channel, gate metal or fixed charge, and the layer was put at the interface by hand. The potentials have no explicit long-range electrostatics. PET-MAD's energies favour large dipoles more than r²SCAN's do, so it probably exaggerates differences between layers. The slab's free faces can set its gap. The melt's height is fixed by an assumed volume for each oxide, which the added thickness mostly repeats.", "note": "This is one small glass. Its step scatters from glass to glass by 0.6 to 1.2 V, depending on the layer, so only the mean of many is a prediction. A state's shares are as the DFT code divides it among the atoms, and another division would give other shares.", "zero_of_the_shifts": "The blank only adds HfO₂ to HfO₂, which should shift nothing, yet its vacuum step lies 0.26 ± 0.05 V from that of the stack with no layer, for an unknown cause. So the zero of these shifts is unsure by about that much, and those from the blank were mostly more negative than the measured ones.", "threshold_shift_of_all_cells_V": {"mean": -0.619, "standard_error": 0.096, "cells": 128, "mean_from_the_stack_with_no_layer": -0.355}, "r2SCAN": {"vacuum_step_hafnia_less_silica_eV": -0.516, "slab_gap_eV": 4.219, "highest_filled_state_shares": {"O": 0.93, "Si": 0.0, "Hf": 0.04, "B": 0.02, "Li": 0.01}, "lowest_empty_state_shares": {"O": 0.4, "Si": 0.0, "Hf": 0.6, "B": 0.0, "Li": 0.0}, "threshold_shift_V": -0.434, "largest_force_left_eV_per_angstrom": 0.116, "dopants": {"B": {"effective_coordination_number": 3.1, "oxygen_bond_angstrom": 1.386, "share_of_its_oxygens_on_Si": 0.12, "share_of_its_oxygens_on_Hf": 0.82}, "Li": {"effective_coordination_number": 3.65, "oxygen_bond_angstrom": 2.039, "share_of_its_oxygens_on_Si": 0.25, "share_of_its_oxygens_on_Hf": 0.75}}, "Si_O_Si_bridges": 47, "oxygens_on_one_Si": 2, "O_O_bonds": 0}, "structure_from_the_learned_potentials": {"cell_angstrom": [10.5, 10.5, 28.0], "elements": "O O O O Si O O Si O O O Si O O Si O O Si O O O O O O O O O O Si O Si O Si O O Si O Si O O O O Si O Si O O Si O O Si Si Si O O Si O O O O O Si Si O Si Si O Si Si Si O O O O O O O O O O Hf Hf Hf Hf Hf O Hf O O Hf Hf O O O O O O O O Hf O O O Hf Hf O Hf O O Hf Hf O Hf O O Hf O O O O O O Hf O O Hf Hf Hf O O Hf Hf Hf O Hf O O O O O O O O O B O O B O B Li B B Li O B O O O O O O", "tags": "010000101011000010001100101101100111011101101010101010001111111000110110212121212221211122121222221122121221111222212111122112112111222211111221111111111111111111", "positions_angstrom": [[1.927, 1.31, 7.527], [8.805, 8.977, 12.64], [3.949, 4.829, 5.756], [0.362, 1.265, 5.406], [1.901, 1.433, 5.894], [4.692, 8.739, 5.272], [6.828, 6.246, 12.183], [2.369, 4.428, 5.886], [1.485, 1.395, 11.885], [0.579, 6.617, 7.33], [8.906, 5.004, 11.368], [5.368, 5.667, 12.628], [9.398, 4.539, 7.107], [5.057, 4.369, 7.957], [8.849, 8.543, 5.952], [2.846, 0.21, 5.38], [0.938, 9.186, 11.843], [0.757, 1.27, 8.644], [10.086, 7.746, 5.231], [2.122, 8.178, 5.751], [9.533, 0.599, 11.5], [0.162, 5.185, 9.443], [7.41, 8.107, 5.319], [7.438, 3.297, 8.332], [5.474, 2.762, 10.019], [5.612, 6.641, 6.566], [2.556, 7.809, 10.344], [0.543, 6.63, 11.63], [5.364, 5.053, 6.526], [0.759, 4.009, 11.771], [4.608, 2.882, 11.383], [6.166, 9.104, 7.39], [8.04, 3.655, 6.855], [3.099, 3.272, 10.984], [0.039, 8.084, 9.526], [8.975, 8.18, 9.131], [9.86, 1.13, 7.839], [0.593, 0.196, 11.294], [4.646, 1.332, 11.887], [0.884, 2.574, 9.608], [2.357, 2.89, 5.333], [4.927, 7.896, 9.422], [7.633, 5.852, 10.843], [6.804, 4.389, 6.045], [1.573, 2.802, 11.078], [1.598, 4.3, 7.342], [4.507, 9.167, 11.68], [5.981, 8.136, 6.082], [6.84, 0.036, 11.691], [1.528, 5.65, 5.131], [5.294, 0.017, 11.176], [9.491, 1.085, 6.252], [6.118, 3.856, 9.057], [8.904, 10.156, 5.8], [3.611, 9.394, 7.578], [0.962, 7.053, 5.813], [5.185, 5.979, 14.189], [8.352, 9.45, 9.915], [8.197, 6.951, 9.818], [0.937, 0.055, 9.697], [6.535, 5.088, 9.976], [8.336, 9.994, 11.45], [4.102, 7.825, 10.826], [8.875, 8.168, 7.526], [4.966, 9.235, 8.469], [0.256, 5.11, 7.845], [4.295, 6.504, 11.726], [10.467, 5.196, 11.045], [3.306, 9.262, 5.978], [1.027, 7.942, 10.764], [5.18, 10.46, 9.534], [8.444, 2.309, 6.032], [2.434, 6.508, 22.807], [2.635, 7.545, 18.595], [2.43, 1.258, 22.81], [8.905, 1.932, 15.342], [5.931, 8.948, 22.865], [2.273, 0.047, 19.182], [4.179, 1.298, 20.855], [5.634, 7.663, 18.436], [9.432, 5.136, 21.335], [4.182, 2.551, 22.439], [0.683, 7.8, 22.437], [8.09, 3.681, 16.574], [7.68, 7.8, 22.437], [0.704, 2.498, 14.597], [0.716, 6.495, 18.692], [9.521, 0.211, 19.163], [7.681, 1.3, 20.854], [0.682, 2.55, 22.438], [0.646, 1.63, 18.625], [2.432, 8.948, 22.869], [7.076, 8.377, 14.017], [0.683, 4.022, 21.049], [0.678, 1.299, 20.853], [2.432, 3.699, 22.867], [9.43, 6.504, 22.807], [7.679, 6.55, 20.852], [6.779, 2.939, 17.993], [2.122, 9.169, 17.525], [5.93, 6.507, 22.807], [9.432, 3.696, 22.86], [1.902, 8.119, 15.777], [2.434, 10.386, 21.34], [9.393, 9.635, 17.043], [5.931, 1.258, 22.81], [5.932, 5.137, 21.336], [4.741, 5.833, 16.501], [9.422, 5.717, 19.161], [7.514, 6.535, 18.626], [4.016, 1.074, 18.696], [7.681, 9.273, 21.049], [5.932, 10.387, 21.339], [9.432, 8.944, 22.86], [5.932, 3.698, 22.864], [7.814, 1.516, 18.799], [4.18, 6.548, 20.85], [0.704, 0.247, 17.103], [3.832, 4.176, 17.97], [7.715, 5.561, 16.974], [5.961, 5.33, 19.28], [4.181, 4.021, 21.05], [4.181, 7.799, 22.437], [7.715, 0.308, 17.205], [4.045, 9.804, 17.514], [7.682, 2.551, 22.438], [6.068, 9.399, 17.48], [4.795, 3.575, 16.23], [4.182, 9.271, 21.05], [2.218, 5.071, 19.218], [1.454, 4.162, 15.463], [4.223, 6.16, 18.603], [9.433, 10.386, 21.337], [0.686, 9.273, 21.051], [2.432, 5.136, 21.337], [7.681, 4.023, 21.048], [5.938, 0.228, 19.136], [2.526, 2.544, 19.182], [9.79, 4.098, 15.452], [7.941, 8.36, 17.758], [9.415, 2.637, 18.185], [9.432, 1.254, 22.81], [0.681, 6.547, 20.853], [4.376, 1.808, 16.964], [2.522, 3.764, 18.404], [5.391, 7.895, 15.627], [1.49, 3.437, 17.408], [9.942, 2.723, 15.028], [0.179, 8.301, 17.986], [5.129, 6.549, 15.427], [7.17, 1.203, 15.357], [1.558, 6.805, 15.678], [8.373, 8.846, 13.962], [0.91, 7.496, 13.446], [6.564, 3.326, 15.368], [6.185, 8.802, 14.929], [6.139, 10.028, 15.459], [1.513, 6.102, 14.509], [9.129, 9.103, 15.063], [5.185, 4.063, 12.343], [1.217, 5.99, 16.765], [3.31, 3.745, 15.008]]}, "structure_after_r2SCAN": {"cell_angstrom": [10.5, 10.5, 28.0], "elements": "O O O O Si O O Si O O O Si O O Si O O Si O O O O O O O O O O Si O Si O Si O O Si O Si O O O O Si O Si O O Si O O Si Si Si O O Si O O O O O Si Si O Si Si O Si Si Si O O O O O O O O O O Hf Hf Hf Hf Hf O Hf O O Hf Hf O O O O O O O O Hf O O O Hf Hf O Hf O O Hf Hf O Hf O O Hf O O O O O O Hf O O Hf Hf Hf O O Hf Hf Hf O Hf O O O O O O O O O B O O B O B Li B B Li O B O O O O O O", "tags": "010000101011000010001100101101100111011101101010101010001111111000110110212121212221211122121222221122121221111222212111122112112111222211111221111111111111111111", "positions_angstrom": [[1.927, 1.31, 7.527], [8.373, 8.828, 12.542], [3.949, 4.829, 5.756], [0.362, 1.265, 5.406], [1.901, 1.433, 5.894], [4.692, 8.739, 5.272], [6.712, 6.175, 12.197], [2.369, 4.428, 5.886], [1.348, 1.428, 11.902], [0.579, 6.617, 7.33], [8.861, 5.032, 11.376], [5.217, 5.612, 12.532], [9.398, 4.539, 7.107], [5.057, 4.369, 7.957], [8.849, 8.543, 5.952], [2.846, 0.21, 5.38], [0.815, 9.194, 11.868], [0.757, 1.27, 8.644], [10.086, 7.746, 5.231], [2.122, 8.178, 5.751], [9.41, 0.504, 11.526], [0.122, 5.192, 9.432], [7.41, 8.107, 5.319], [7.438, 3.297, 8.332], [5.428, 2.712, 9.957], [5.612, 6.641, 6.566], [2.471, 7.882, 10.284], [0.471, 6.668, 11.573], [5.364, 5.053, 6.526], [0.719, 4.044, 11.756], [4.502, 2.848, 11.28], [6.166, 9.104, 7.39], [8.04, 3.655, 6.855], [3.006, 3.234, 10.844], [-0.054, 8.156, 9.535], [8.886, 8.195, 9.135], [9.86, 1.13, 7.839], [0.484, 0.206, 11.313], [4.481, 1.32, 11.831], [0.788, 2.585, 9.59], [2.357, 2.89, 5.333], [4.89, 7.89, 9.393], [7.568, 5.848, 10.866], [6.804, 4.389, 6.045], [1.479, 2.811, 11.059], [1.598, 4.3, 7.342], [4.402, 9.17, 11.623], [5.981, 8.136, 6.082], [6.719, 0.137, 11.632], [1.528, 5.65, 5.131], [5.178, 0.027, 11.143], [9.491, 1.085, 6.252], [6.107, 3.831, 9.052], [8.904, 10.156, 5.8], [3.611, 9.394, 7.578], [0.962, 7.053, 5.813], [4.822, 5.811, 14.062], [8.198, 9.476, 9.843], [8.115, 6.97, 9.842], [0.906, 0.078, 9.728], [6.513, 5.056, 9.974], [8.161, 9.975, 11.394], [4.014, 7.833, 10.764], [8.875, 8.168, 7.526], [4.966, 9.235, 8.469], [0.256, 5.11, 7.845], [4.201, 6.481, 11.6], [10.417, 5.229, 11.038], [3.306, 9.262, 5.978], [0.955, 7.979, 10.754], [5.122, 10.474, 9.504], [8.444, 2.309, 6.032], [1.272, 6.413, 22.48], [1.503, 7.453, 18.252], [1.268, 1.163, 22.483], [7.836, 1.839, 15.014], [4.769, 8.853, 22.539], [1.139, -0.05, 18.856], [3.016, 1.203, 20.529], [4.494, 7.594, 18.109], [8.27, 5.042, 21.009], [3.02, 2.456, 22.113], [-0.479, 7.705, 22.111], [7.012, 3.578, 16.263], [6.518, 7.706, 22.11], [-0.389, 2.435, 14.22], [-0.436, 6.396, 18.383], [8.362, 0.132, 18.845], [6.519, 1.206, 20.528], [-0.48, 2.455, 22.112], [-0.467, 1.57, 18.307], [1.27, 8.853, 22.542], [6.311, 8.453, 13.64], [-0.479, 3.927, 20.723], [-0.484, 1.204, 20.527], [1.27, 3.604, 22.54], [8.268, 6.41, 22.481], [6.517, 6.455, 20.526], [5.641, 2.891, 17.683], [1.003, 9.081, 17.198], [4.768, 6.412, 22.481], [8.27, 3.601, 22.534], [0.757, 8.014, 15.439], [1.272, 10.292, 21.014], [8.283, 9.578, 16.89], [4.769, 1.163, 22.483], [4.769, 5.042, 21.01], [3.791, 5.772, 16.182], [8.268, 5.605, 18.832], [6.372, 6.433, 18.302], [2.883, 0.971, 18.369], [6.519, 9.178, 20.723], [4.77, 10.292, 21.013], [8.27, 8.85, 22.534], [4.77, 3.604, 22.538], [6.632, 1.439, 18.478], [3.017, 6.453, 20.524], [-0.396, 0.183, 16.816], [2.631, 4.168, 17.56], [6.578, 5.469, 16.634], [4.808, 5.241, 18.95], [3.019, 3.926, 20.724], [3.019, 7.704, 22.111], [6.565, 0.231, 16.889], [2.92, 9.714, 17.145], [6.52, 2.456, 22.112], [4.95, 9.306, 17.106], [3.721, 3.502, 15.922], [3.02, 9.176, 20.724], [1.045, 4.963, 18.902], [0.368, 4.073, 15.128], [3.098, 6.1, 18.271], [8.271, 10.291, 21.011], [-0.477, 9.178, 20.724], [1.27, 5.041, 21.011], [6.519, 3.928, 20.722], [4.791, 0.135, 18.804], [1.421, 2.471, 18.834], [8.696, 4.02, 15.118], [6.815, 8.278, 17.502], [8.266, 2.532, 17.85], [8.27, 1.159, 22.484], [-0.481, 6.452, 20.526], [3.248, 1.755, 16.666], [1.368, 3.698, 18.062], [4.708, 7.79, 15.352], [0.325, 3.342, 17.082], [8.853, 2.646, 14.689], [-0.916, 8.226, 17.738], [4.472, 6.428, 15.221], [6.078, 1.176, 14.933], [0.406, 6.69, 15.376], [7.649, 8.769, 13.76], [0.191, 7.833, 13.452], [5.488, 3.154, 15.07], [5.373, 8.772, 14.574], [5.097, 9.983, 15.042], [0.382, 6.004, 14.205], [8.242, 8.998, 14.94], [5.072, 4.025, 12.216], [0.063, 5.895, 16.462], [2.251, 3.693, 14.68]]}, "run_times": ["melt and quench of 2 cells with the learned potential PET-MAD, 64 runs (162 atoms): 2,270 to 5,914 s each on 4 vCPUs (AMD EPYC, Intel Xeon).", "r²SCAN relaxation, 128 runs (162 atoms): 100 to 643 s each on 16 vCPUs (AMD EPYC, Intel Xeon).", "HSE06 single point, 4 runs (162 atoms): 391 to 588 s each on 16 vCPUs (AMD EPYC)."]}